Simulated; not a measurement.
{"material": "amorphous Ge₁₉Te₄₇S₃₄", "nominal_atomic_percent": {"Ge": 19.0, "S": 34.0, "Te": 47.0}, "how_its_cells_were_made": "A learned potential (a NEP) cooled 6 melts of about 100 atoms (starting temperature 1200 K) at 0.7 K/ps, under 0.3 GPa, and another, PET-MAD, annealed them. VASP, in r²SCAN+rVV10 without spin, then relaxed each glass's atoms and volume at 0 K. The melts were cooled under a load, which was chosen to bring six trial glasses near their measured densities. So fast a quench leaves more disorder than a real glass has, and the composition may really crystallise or unmix.", "cell": "Number 4 of 6. One cell's values scatter about the glass's.", "atoms_in_the_cell": {"Ge": 19, "S": 34, "Te": 47}, "structure": {"method": "A learned potential's quench, last relaxed in r²SCAN+rVV10 by our DFT code.", "cubic_cell_side_angstrom": 14.7, "positions_angstrom": {"Ge": [[5.48, 6.97, 0.95], [9.01, 2.79, 2.42], [6.94, 5.28, 3.73], [11.32, 3.71, 4.75], [13.68, 14.5, 5.12], [2.75, 8.81, 14.08], [2.74, 9.2, 5.49], [6.54, 4.89, 7.53], [11.65, 11.22, 13.96], [14.49, 7.5, 5.35], [10.85, 5.41, 12.72], [10.16, 4.82, 7.71], [3.91, 9.27, 2.82], [8.55, 6.67, 10.34], [11.1, 0.44, 4.0], [1.74, 7.57, 8.26], [13.4, 2.9, 7.3], [8.6, 5.74, 0.73], [10.74, 8.83, 12.31]], "S": [[6.41, 6.23, 5.7], [10.2, 9.53, 14.37], [3.37, 8.98, 7.58], [8.89, 4.95, 11.73], [1.33, 6.25, 6.42], [8.74, 8.72, 11.27], [5.19, 5.24, 2.33], [0.41, 2.35, 10.48], [8.56, 6.53, 2.83], [7.11, 6.77, 14.15], [10.65, 6.23, 0.11], [3.85, 10.84, 4.42], [10.06, 6.8, 8.72], [13.46, 3.94, 5.34], [0.58, 9.58, 5.11], [2.36, 9.88, 1.34], [7.56, 3.18, 4.1], [12.23, 10.47, 11.89], [13.45, 0.64, 7.2], [12.13, 3.62, 12.62], [3.64, 6.75, 14.4], [5.87, 8.96, 1.85], [10.32, 5.51, 5.59], [11.04, 3.76, 2.55], [12.0, 7.08, 11.79], [3.38, 7.55, 4.13], [8.2, 3.55, 0.49], [10.38, 1.88, 5.58], [8.32, 3.62, 7.91], [13.16, 1.11, 3.36], [11.56, 3.33, 8.58], [10.77, 13.25, 13.52], [2.6, 6.42, 9.85], [11.76, 13.25, 4.98]], "Te": [[0.65, 3.94, 8.69], [10.95, 9.52, 4.48], [2.43, 3.23, 4.89], [4.31, 9.87, 12.26], [1.01, 12.96, 4.56], [2.35, 14.43, 2.65], [2.28, 14.65, 7.74], [4.76, 3.03, 7.79], [13.47, 6.72, 3.09], [6.42, 13.7, 6.08], [9.88, 11.23, 2.54], [1.09, 5.99, 1.78], [5.09, 12.67, 8.36], [4.57, 4.31, 11.96], [0.77, 5.79, 12.26], [0.58, 12.01, 10.64], [2.42, 0.89, 10.3], [4.13, 1.18, 4.17], [6.91, 0.93, 13.55], [7.54, 11.66, 4.45], [14.5, 0.33, 13.87], [12.6, 7.63, 7.09], [6.07, 6.59, 9.53], [5.83, 2.52, 10.32], [3.14, 12.35, 11.68], [7.61, 11.79, 0.37], [0.96, 12.11, 7.92], [9.72, 13.99, 7.68], [1.3, 3.33, 2.34], [5.91, 12.69, 2.37], [12.21, 0.11, 10.53], [11.24, 12.52, 9.47], [9.83, 1.31, 11.37], [0.6, 12.31, 14.2], [14.26, 9.01, 8.79], [8.05, 14.68, 9.74], [2.89, 2.61, 13.32], [4.71, 1.57, 0.43], [9.2, 0.19, 2.27], [13.37, 11.3, 1.18], [0.36, 8.36, 13.13], [6.3, 13.01, 12.93], [13.87, 4.48, 14.21], [7.03, 11.0, 9.41], [9.68, 10.66, 6.66], [12.01, 0.02, 0.29], [7.36, 9.19, 7.38]]}}, "density": {"method": "The volume that VASP's r²SCAN+rVV10 gave after the learned potential's quench.", "known_error": "It was about 4% under the measured density in 32 chalcogenide glasses and films.", "g_per_cm3": 4.43}, "thermal_conductivity": {"method": "Calculated by the harmonic theory of Allen and Feldman, in r²SCAN+rVV10 without spin, by our plane-wave PAW DFT code. That relaxed the cell's atoms again at its volume, to 0.003 eV/Å, and found its force constants by perturbation theory, at 300 eV and Γ. They were interpolated to 4×4×4 wavevectors. The long-ranged forces of the Born charges are left out in this cell, where the filled and empty levels at that k-point, which may be a defect's, lie within 0.5 eV, and the levels there are smeared by 0.05 eV. A mode's diffusivity sums its couplings to the others by the heat flux, and we gave that sum's delta function a Gaussian's standard deviation of 0.43 meV, which is four spacings of the lower half of the modes. The modes have Bose–Einstein statistics, and the structure is frozen at every temperature. Anharmonicity, the long free paths of sound waves, any electrons' heat and a film's interfaces are left out.", "known_error": "It usually reads low, and it failed its check on changes. For about 35 chalcogenide glasses and films at room temperature, it gave a median of about 0.75 of the measured value, and 0.6 to 1.15 for eight in ten. Most bulk selenides read about 0.7, as did Ge₂Sb₂Te₅, the best-measured film, while one laboratory's films and two Te-rich glasses mostly read high. It followed the changes among bulk Ge–Ga–Se glasses, but among like tellurides it did worse than assuming none. Other temperatures are unchecked, and many such glasses soften or crystallise below 600 K.", "at_300_k_w_per_m_k": 0.124, "along_x_y_and_z_at_300_k_w_per_m_k": [0.12, 0.108, 0.145], "by_temperature_w_per_m_k": {"100 K": 0.112, "150 K": 0.119, "200 K": 0.122, "250 K": 0.123, "300 K": 0.124, "400 K": 0.125, "500 K": 0.126, "600 K": 0.126}}, "run_times": ["r²SCAN+rVV10 relaxation, perturbation theory and Allen–Feldman sums in our DFT code (100 atoms): 798 s on 16 vCPUs (AMD EPYC)."]}